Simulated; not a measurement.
{"formula": "ScRuPdIn", "space_group": "F-43m", "property": "plasma frequency and Fermi velocity", "method": {"name": "r²SCAN", "program": "The DFT code and BoltzTraP2 26.3.1", "known_error": "In our tests on 28 metals, its plasma frequencies missed the measured ones by 13% in the median and were mostly too high, most of all in the magnets Fe and FeSn, at 1.7 and 2.6 times the measured."}, "notes": ["BoltzTraP2 interpolated the bands from 120 irreducible k-points. The sums over the Fermi surface are at 300 K, without spin–orbit coupling. The plasma frequency is Drude's, unscreened. All electrons are taken to have one mean free path λ, which isn't calculated. Correlations that make electrons heavier are left out."], "values": {"plasma_frequency_eV": 3.23, "rms_fermi_velocity_1e5_m_per_s": 4.85, "resistivity_times_mean_free_path_1e-16_ohm_m2": 25.0}, "structure": {"cell": {"a": 6.443}, "sites": [["Sc", "4a", 0, 0, 0], ["Ru", "4c", 0.25, 0.25, 0.25], ["Pd", "4d", 0.75, 0.75, 0.75], ["In", "4b", 0.5, 0.5, 0.5]], "relaxed_in": "r²SCAN", "starting_structure": "a calculated one from the Alexandria database"}, "ground_state": {"method": "r²SCAN", "program": "dft", "energy_above_hull_meV_per_atom": 0, "magnetic_order": "none"}, "notes_on_the_results": {"notes": ["On their own k-mesh, these sums have 0.29 states per eV and atom at the Fermi level."]}, "run_times": {"this_property": ["r²SCAN single point with band energies, 3 runs (4 atoms, 9×9×9 k-mesh): from 7 s (bands at 47 k-points) to 17 s (bands at 320 k-points) on 4 vCPUs (AMD EPYC), summing to 34 s.", "BoltzTraP2, band interpolation and Boltzmann transport, 2 runs (4 atoms, 5 bands): 8 s (47 irreducible k-points) and 9 s (120 irreducible k-points) on 4 vCPUs (AMD EPYC).", "Together these used 3.4 vCPU-minutes."]}}